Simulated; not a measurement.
{"formula": "LuNi2O4", "space_group": "Fd-3m", "property": "orbital make-up of the electronic states", "method": {"name": "r²SCAN+U (U = 2.4 eV on Ni), with Löwdin's projections of the states", "program": "our DFT code", "known_error": "In our tests on eleven compounds of Cr to Ni, VASP's U, which acts on other orbitals than our DFT code's, gave the d states 1 to 9 points more of the valence edge, in one made the lowest empty state another band's, and moved the d states' centre up by up to 0.4 eV and the anion's p down by up to 0.6 in the five where those were compared, while another choice of orbitals often changes a share by 10 to 60% of itself."}, "notes": ["Our DFT code projects the states on free atoms' orbitals, made orthogonal by Löwdin's method, and our own script averages over energy, so counts and shares are approximate.", "A shell's centre is the mean energy of the middle 80% of its filled states, over all its element's atoms, and its marks are the means around their 10% and 90% points. Its count includes its share of the bonds, so a formally empty shell has one too.", "What a shell has below the lowest energy that is counted, as in the 2s bands of N, O and F, is left out, so its count can be short.", "Energies are from the Fermi level, and states are counted down to −12 eV. A shell may have gaps between its marks, so its centre is a mean and needn't be a level. Weight in a distant band can pull a mark far out, and the centre too.", "The U lowers the filled states of the shell that it acts on and raises the empty ones, so these figures depend on its size.", "Densities of states are of both spins, and are converged to about 5%, except beside narrow peaks and in dips. Those at the Fermi level are averaged over about 0.1 eV, so beside a steep edge they take in its tail.", "The rest of the states lies in shells that aren't named, such as most elements' outer s, or in no orbital, as between the atoms. Most metals' empty p shells aren't projected on, so their neighbours' counts and shares take in part of that weight.", "The d shell of Lu is wide enough to take in part of the neighbours' states, so its weight in the filled states and at the Fermi level can be too high.", "r²SCAN puts Lu's filled 4f levels too high, so their centre is too shallow.", "These states are calculated without spin–orbit coupling, which would split Lu 4f.", "The remaining notes are on the crystal's structure and ground state.", "r²SCAN+U can choose the wrong magnetic order, or give one to a crystal that really has none."], "caution": "The crystal's structure or ground state is in some doubt; see the notes after the results.", "values": {"filled_shells": {"Lu 5d": {"electrons_per_atom": 1.3, "centre_eV": -3.48, "lower_mark_eV": -5.6, "upper_mark_eV": -1.0}, "Lu 4f": {"electrons_per_atom": 14.0, "centre_eV": -2.66, "lower_mark_eV": -3.1, "upper_mark_eV": -2.2}, "Ni 3d": {"electrons_per_atom": 8.1, "centre_eV": -3.03, "lower_mark_eV": -5.5, "upper_mark_eV": -1.3}, "O 2p": {"electrons_per_atom": 5.0, "centre_eV": -3.28, "lower_mark_eV": -5.5, "upper_mark_eV": -1.1}}, "states_at_the_fermi_level_per_eV_per_atom": 0.49, "mean_states_per_eV_per_atom_in_ranges_from_the_fermi_level": {"−1.5 to 0 eV": 0.53, "−0.3 to 0 eV": 0.3, "0 to 0.3 eV": 0.47, "0 to 1.5 eV": 0.095}, "shares_at_the_fermi_level_percent": {"O 2p": 68, "Ni 3d": 27, "Lu 5d": 2, "Lu 4f": 1, "the rest": 2}, "states_at_the_fermi_level_per_eV_per_atom_of_its_element": {"Lu 5d": 0.075, "Lu 4f": 0.044, "Ni 3d": 0.47, "O 2p": 0.59}}, "structure": {"origin_choice": 2, "cell": {"a": 8.598}, "sites": [["Lu", "8a", 0.125, 0.125, 0.125], ["Ni", "16d", 0.5, 0.5, 0.5], ["O", "32e", 0.2644, 0.2644, 0.2644]], "relaxed_in": "r²SCAN+U (U = 2.4 eV on Ni)", "starting_structure": "a calculated one from the Open Quantum Materials Database"}, "ground_state": {"method": "r²SCAN+U", "program": "our DFT code", "energy_above_hull_meV_per_atom": 154, "magnetic_order": "ferromagnetic"}, "notes_on_the_results": {"notes": ["Within 1.5 eV of the Fermi level the density of states, per eV and atom and averaged over about 0.1 eV, is highest (1.18) at the lower end of that range. Within 1.5 eV of the Fermi level it is lowest (0.000) at the upper end of that range.", "The remaining notes are on the crystal's structure and ground state.", "The electrons with a U may settle in several states, and this is the lowest that a search found in this cell.", "The crystal comes out as a metal with its U, which suits insulators: a U favours moments, and an order of charges or orbitals that would open a gap can be missed."]}, "run_times": {"this_property": ["Our DFT code, r²SCAN+U single point with density of states (14 atoms, 7×7×7 k-mesh, 13×13×13 k-mesh for the density of states, spin-polarised): 25 s on 16 vCPUs (AMD EPYC)."]}}